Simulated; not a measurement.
{"formula": "Ag2Au8Zn3", "space_group": "Cmmm", "property": "plasma frequency and Fermi velocity", "method": {"name": "r²SCAN", "program": "The DFT code and BoltzTraP2 26.3.1", "known_error": "In our tests on 28 metals, its plasma frequencies missed the measured ones by 13% in the median and were mostly too high, most of all in the magnets Fe and FeSn, at 1.7 and 2.6 times the measured."}, "notes": ["BoltzTraP2 interpolated the bands from 2559 irreducible k-points. The sums over the Fermi surface are at 300 K, without spin–orbit coupling. The plasma frequency is Drude's, unscreened. All electrons are taken to have one mean free path λ, which isn't calculated. Correlations that make electrons heavier are left out."], "caution": "The crystal's structure or ground state is in some doubt; see the notes after the results.", "values": {"plasma_frequency_eV": 6.28, "rms_fermi_velocity_1e5_m_per_s": 10.3, "resistivity_times_mean_free_path_1e-16_ohm_m2": 13.8, "lowest_plasma_frequency_eV": 5.31, "highest_plasma_frequency_eV": 7.56, "resistivity_times_mean_free_path_along_best_axis_1e-16_ohm_m2": 10.1, "resistivity_times_mean_free_path_along_worst_axis_1e-16_ohm_m2": 17.9}, "structure": {"cell": {"a": 7.189, "b": 14.621, "c": 4.471}, "sites": [["Ag", "4i", 0, 0.234, 0], ["Au", "4j", 0, 0.1188, 0.5], ["Au", "4j", 0, 0.3477, 0.5], ["Au", "8p", 0.2118, 0.397, 0], ["Zn", "2a", 0, 0, 0], ["Zn", "4h", 0.2886, 0, 0.5]], "relaxed_in": "r²SCAN", "starting_structure": "a calculated one from the Alexandria database"}, "ground_state": {"method": "r²SCAN", "program": "dft", "energy_above_hull_meV_per_atom": 89, "magnetic_order": "none"}, "notes_on_the_results": {"notes": ["The plasma frequency is 7.56 eV along c, 5.74 along a and 5.31 along b, with a root mean square of 6.28. On their own k-mesh, these sums have 0.26 states per eV and atom at the Fermi level.", "The resistivity times λ is 10.1 × 10⁻¹⁶ Ω m² along c, 15.9 along a and 17.9 along b, with a harmonic mean of 13.8.", "The remaining notes are on the crystal's structure and ground state.", "Started from a learned potential's guess instead, DFT relaxes the crystal into another form, with space group Cmmm and 18.57 Å³ per atom, which is 5 meV per atom lower, and which the energy above the hull doesn't count."]}, "run_times": {"this_property": ["r²SCAN single point with band energies, 13 runs (13 atoms, 192 k-points): from 15 s (bands at 165 k-points) to 65 s (bands at 639 k-points) on 16 vCPUs, summing to 9.2 min.", "BoltzTraP2, band interpolation and Boltzmann transport, 5 runs (13 atoms, 8 bands): from 9 s (65 irreducible k-points) to 48 s (2,559 irreducible k-points) on 4 vCPUs (AMD EPYC), summing to 99 s.", "Together these used 2.6 vCPU-hours."]}}